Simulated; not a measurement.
{"formula": "HfZrTi", "space_group": "P6_3/mmc", "property": "orbital make-up of the electronic states", "method": {"name": "r²SCAN, with Löwdin's projections of the states", "program": "our DFT code", "known_error": "In our tests on 61 crystals, our DFT code and VASP agreed within 0.05 eV on a centre and 1 point on a share nine times in ten, but another choice of orbitals often changes a share by 10 to 60% of itself, and typically moves a centre by 0.1 eV, or by 0.3 for an early metal's d and 0.7 for a metal's p."}, "notes": ["Our DFT code projects the states on free atoms' orbitals, made orthogonal by Löwdin's method, and our own script averages over energy, so counts and shares are approximate.", "A shell's centre is the mean energy of the middle 80% of its filled states, over all its element's atoms, and its marks are the means around their 10% and 90% points. Its count includes its share of the bonds, so a formally empty shell has one too.", "Energies are from the Fermi level, and states are counted down to −17 eV. A shell may have gaps between its marks, so its centre is a mean and needn't be a level. Weight in a distant band can pull a mark far out, and the centre too.", "Densities of states are of both spins, and are converged to about 5%, except beside narrow peaks and in dips. Those at the Fermi level are averaged over about 0.1 eV, so beside a steep edge they take in its tail.", "The rest of the states lies in shells that aren't named, such as most elements' outer s, or in no orbital, as between the atoms. Most metals' empty p shells aren't projected on, so their neighbours' counts and shares take in part of that weight.", "These states are calculated without spin–orbit coupling, which would split Hf 5d."], "caution": "The crystal's structure or ground state is in some doubt; see the notes after the results.", "structure": {"cell": {"a": 4.867, "c": 6.096}, "sites": [["Hf", "2a", 0, 0, 0], ["Zr", "2c", "1/3", "2/3", 0.25], ["Ti", "2d", "1/3", "2/3", 0.75]], "relaxed_in": "r²SCAN", "starting_structure": "a calculated one from the Open Quantum Materials Database"}, "values": {"filled_shells": {"Hf 5d": {"electrons_per_atom": 2.9, "centre_eV": -1.73, "lower_mark_eV": -3.0, "upper_mark_eV": -0.6}, "Zr 4d": {"electrons_per_atom": 3.4, "centre_eV": -1.56, "lower_mark_eV": -3.1, "upper_mark_eV": -0.5}, "Ti 3d": {"electrons_per_atom": 2.9, "centre_eV": -1.28, "lower_mark_eV": -2.7, "upper_mark_eV": -0.4}}, "states_at_the_fermi_level_per_eV_per_atom": 0.74, "mean_states_per_eV_per_atom_in_ranges_from_the_fermi_level": {"−1.5 to 0 eV": 1.16, "−0.3 to 0 eV": 0.6, "0 to 0.3 eV": 0.88, "0 to 1.5 eV": 1.6}, "shares_at_the_fermi_level_percent": {"Ti 3d": 41, "Zr 4d": 25, "Hf 5d": 21, "the rest": 13}, "states_at_the_fermi_level_per_eV_per_atom_of_its_element": {"Hf 5d": 0.46, "Zr 4d": 0.56, "Ti 3d": 0.91}}, "ground_state": {"method": "r²SCAN", "program": "our DFT code", "energy_above_hull_meV_per_atom": 16, "magnetic_order": "antiferromagnetic", "kind_of_order_is_decided_in_this_method": false}, "notes_on_the_results": {"notes": ["Within 1.5 eV of the Fermi level the density of states, per eV and atom and averaged over about 0.1 eV, is highest (2.87) at +1.35 eV. Within 1.5 eV of the Fermi level it is lowest (0.54) at −0.25 eV.", "The remaining notes are on the crystal's structure and ground state.", "The magnetic order is undecided, since the lowest states are too close to rank with confidence. Only some starts reach its moments, and DFT often gives such a metal moments that the real one lacks, so this one's may not be real."]}, "run_times": {"this_property": ["Our DFT code, r²SCAN single point with density of states (6 atoms, 486 k-points, 2,816-point k-mesh for the density of states, spin-polarised): 65 s on 16 vCPUs (AMD EPYC)."]}}